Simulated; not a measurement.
{"formula": "Sc2CoAl4Ge2", "space_group": "I4/mmm", "property": "electric field gradients and quadrupole couplings", "method": {"name": "r²SCAN", "program": "dft", "known_error": "In our tests on 74 crystals, 83 quadrupole couplings of various elements lay typically 10% from the measured ones, and within 25% four times in five, though small ones can be far off."}, "notes": ["The gradients are for atoms at rest. Vzz is the tensor's principal value of largest size. A coupling is the size of eQVzz/h, for the isotope's tabulated quadrupole moment Q (Stone, IAEA, INDC(NDS)-0833, 2021)."], "caution": "Some of these results are doubtful; see the notes after them.", "values": {"sites": {"Sc": {"Vzz_1e21_V_per_m2": -0.43, "asymmetry": 0.0, "isotope": "45Sc", "quadrupole_coupling_size_MHz": 2.26, "highest_NQR_line_MHz": 0.484}, "Co": {"Vzz_1e21_V_per_m2": 3.22, "asymmetry": 0.0, "isotope": "59Co", "quadrupole_coupling_size_MHz": 32.7, "highest_NQR_line_MHz": 7.01}, "Al": {"Vzz_1e21_V_per_m2": 3.84, "asymmetry": 0.97, "Vzz_axis": "at right angles to c", "isotope": "27Al", "quadrupole_coupling_size_MHz": 13.6, "highest_NQR_line_MHz": 3.62}, "Ge": {"Vzz_1e21_V_per_m2": 0.7, "asymmetry": 0.0, "isotope": "73Ge", "quadrupole_coupling_size_MHz": 3.31, "highest_NQR_line_MHz": 0.552}}}, "structure": {"cell": {"a": 4.014, "c": 18.774}, "sites": [["Sc", "4e", 0, 0, 0.1841], ["Co", "2a", 0, 0, 0], ["Al", "8g", 0, 0.5, 0.0683], ["Ge", "4e", 0, 0, 0.3306]], "relaxed_in": "r²SCAN", "starting_structure": "a calculated one, made by putting other elements into a structure from the Materials Project or the Crystallography Open Database and relaxing it with the learned potential PET-OMat"}, "ground_state": {"method": "r²SCAN", "program": "dft", "energy_above_hull_meV_per_atom": 0, "magnetic_order": "none"}, "notes_on_the_results": {"notes": ["By Löwdin's projections, Al's p orbital along the axis of Vzz holds 0.58 electrons, and the two across it 0.80 each on average. These counts move charge from anions to cations, so they compare only between sites with like neighbours, and to about 0.03 electron. In our tests such counts followed large changes of a gradient, but not always those of about 10%.", "At Sc, Co and Ge, a coarser mesh of k-points may change the gradient by up to a quarter, or by 0.04 × 10²¹ V/m² where it is small.", "Where the asymmetry is near 1, Vzz's sign and axis say little."]}, "run_times": {"this_property": ["r²SCAN single point with electric field gradients, 2 runs (9 atoms): 11 s (1,600 k-points) and 14 s (2,700 k-points) on 16 vCPUs (AMD EPYC).", "r²SCAN single point (9 atoms, 576 k-points): 21 s on 4 vCPUs (AMD EPYC).", "Together these used 8.1 vCPU-minutes."]}}